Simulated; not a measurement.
{"step": "TaNCl* → TaCl* + N*", "face": "ε-TaN(10-11)", "about": "Part of a network of reactions for the thermal atomic layer deposition of TaN on itself. The slab was cut from the crystal at rev-vdW-DF2's lattice (a = 5.210, c = 2.913 Å), and is 9.2 Å thick, with its lowest 58% of atoms held and N outermost. In rev-vdW-DF2 it had the lowest surface energy of 12 endings with the film's own formula, of 4 low-index faces that aren't polar, each in its smallest cell. In rev-vdW-DF2's tests of this slab with Cl, CO and an adatom, a finer k-mesh than the energies' moved an energy of adsorption by up to 0.02 eV (0.7%), a wider cell (where the site was the same) by 0.006 eV (0.3%), and more held layers by 0.03 eV (1.1%), where the percentages are of those energies' mean size. Vibrations are taken on a rigid slab, so by the reduced mass the stretch of a bond to one of its N, other than H's, can be a quarter or more too low. The film is taken to be this form of the crystal, though it may grow in another, or be amorphous.", "method": "Plane-wave PAW DFT in our DFT code. rev-vdW-DF2 made the structures and vibrations, from starts that learned potentials proposed, and r²SCAN+rVV10, optB88-vdW and RPBE are single points on those structures. optB88-vdW is close kin to rev-vdW-DF2, so their agreement shows little, and RPBE has no dispersion, so it binds large fragments too weakly. A star marks what is adsorbed. Each fragment is alone in its cell on a clean face, where a film that grows is crowded and rough. Energies are electronic, with no zero-point energy unless they say so. The slab is Ta48N48, with its lowest 56 atoms held, in a cell of 1.12 nm² by 25 Å, with a dipole correction. Its k-mesh is 2×2 shifted for structures and 3×3 shifted for energies, which are extrapolated from a Gaussian smearing of 0.2 eV. Each energy had a search for lower electronic states. rev-vdW-DF2's also tested for a magnet, and the other methods have spin only where it found one. Wavenumbers are with the slab held still, so by the reduced mass the stretch of a bond to one of its atoms is too low, by up to about half where that atom is much the lighter. Reactants and products are each at their lowest found, and apart, from runs that aren't among those timed here. Atoms count as bonded within 1.22 times the sum of their covalent radii plus 0.1 Å, and hollows of different stacking aren't told apart.", "search": "The learned potential PET-MAD began 18 scans and 40 guesses with the bonds half made, and refined the lowest, which it also tried at 24 other places. Another learned potential climbed from 32 copies of the lowest tops. DFT tried 3 of the lowest paths, and a lower one may exist. Moves between sites and conformers are taken to be faster than the step. One calculator jumped between all these structures, which is the likely cause of any warning on its trajectory's energy.", "known_errors": ["Against 15 barriers of small molecules on Ru, Rh, Ir and NiAl, derived from measurements (three are those of functionals that match molecular beams, one of them RPBE), the mean absolute error was 0.41 eV (46% of the mean size) in rev-vdW-DF2, 0.50 (55%) in r²SCAN+rVV10, 0.35 (39%) in optB88-vdW and 0.16 (18%) in RPBE. On average rev-vdW-DF2 put the 7 from the gas 0.56 eV (77%) too low, the 5 splittings on the surface 0.29 eV (31%) too low and the 3 recombinations 0.28 eV (22%) too high. In rev-vdW-DF2, 29 differences between them of over 0.2 eV (0.87 on average) were 58% off, and 86% had the right sign. So rev-vdW-DF2 missed our pass mark (0.2 eV and 25%, with differences under 50% off and 85% right in sign). RPBE met it. Trends between faces are barely tested. No measured case had a halogen, a precursor or a large ligand, or was on Mo or a silicide.", "In all 26 whole reactions that were checked against tabulated enthalpies (of metal halides, carbonyls and RuO₄), all four methods put the way from the gaseous precursor to the film too far uphill, by a mean 1.6 to 1.9 eV a molecule (47% to 57% of the mean size). Their spread doesn't show this error, and how it's shared among the steps is unknown.", "A random 162 steps were searched again on PET-MAD alone, about three times as hard and from another seed. In rev-vdW-DF2 its top was over 0.1 eV lower (about 14% of a typical barrier) in 24, and that much higher in 11. Only 10 of the lower ones were converged saddles that lead to the products, and those were at most 0.5 eV lower.", "As a test of the program alone, VASP made r²SCAN+rVV10 single points on the same structures for 1099 steps of smaller fragments without spin. Its barriers differed from our DFT code's by a mean 0.004 eV (0.6% of their mean size), and by at most 0.03."], "outcome": "The top is a saddle that was converged on DFT's forces, with a negative curvature along its mode. DFT relaxations from its two sides gave the structures before and after it. Those could stop at 0.05 eV/Å, so either may be a shelf and no true minimum.", "top_above_the_reactants_eV": {"rev-vdW-DF2": 1.39, "r²SCAN+rVV10": 1.51, "optB88-vdW": 1.33, "RPBE": 1.36, "range": "0.18 eV, 13% of their mean size (0.18 eV without RPBE)"}, "reaction_energy_eV": {"rev-vdW-DF2": 0.95, "r²SCAN+rVV10": 1.03, "optB88-vdW": 0.89, "RPBE": 0.86, "range": "0.17 eV, 18% of their mean size (0.14 eV without RPBE)", "signs": "agree"}, "rates": {"about": "By transition-state theory, at kT/h over the highest in free energy of the top and the two sides, with no tunnelling, diffusion or count of equivalent paths. Where two fragments meet, a constant is per site, and is to be multiplied by both coverages. The adsorbate's atoms vibrate harmonically on a rigid slab, with imaginary modes and those under 50 cm⁻¹ raised to that, which understates the entropy of what is loosely bound.", "°C": [200, 300, 400], "forward": {"rev-vdW-DF2_zero_point_change_to_the_top_eV": -0.03, "rev-vdW-DF2_prefactor_over_the_top_at_300_°C_per_s": "7.2e+12", "log10_rate_constant_per_s": {"rev-vdW-DF2": [-1.7, 0.9, 2.7], "r²SCAN+rVV10": [-3.0, -0.2, 1.8], "optB88-vdW": [-1.0, 1.4, 3.2], "RPBE": [-1.4, 1.1, 2.9], "range": [2.0, 1.6, 1.4], "range_without_RPBE": [2.0, 1.6, 1.4]}}, "backward": {"rev-vdW-DF2_zero_point_change_to_the_top_eV": -0.01, "rev-vdW-DF2_prefactor_over_the_top_at_300_°C_per_s": "3.5e+12", "log10_rate_constant_per_s": {"rev-vdW-DF2": [7.9, 8.8, 9.3], "r²SCAN+rVV10": [7.5, 8.4, 9.0], "optB88-vdW": [8.0, 8.8, 9.4], "RPBE": [7.3, 8.2, 8.9], "range": [0.7, 0.6, 0.5], "range_without_RPBE": [0.5, 0.4, 0.4]}}}, "in_rev-vdW-DF2": {"apart": {"TaNCl*": "Ta to 2 N and 4 Ta; N to 2 Ta", "TaCl*": "Ta to 2 N and 4 Ta", "N*": "N to 3 Ta"}, "along_the_path": {"before": {"eV_against_the_top_on_the_structures_mesh": -1.27, "parting_Ta1–N3_Å": 1.98, "bonded": "Ta to 2 N and 4 Ta; N to 2 Ta"}, "top": {"eV_against_the_top_on_the_structures_mesh": 0.0, "parting_Ta1–N3_Å": 3.34, "bonded": "Ta to 2 N and 4 Ta; N to 3 Ta"}, "after": {"eV_against_the_top_on_the_structures_mesh": -0.07, "parting_Ta1–N3_Å": 3.7, "bonded": "Ta to 2 N and 4 Ta; N to 3 Ta"}}, "at_the_top": {"bonds_to_the_slab_Å": {"Ta1–N(s)": [1.98, 2.03], "Ta1–Ta(s)": [2.87, 2.92, 2.97, 3.58], "N3–Ta(s)": [1.95, 2.17, 2.39]}, "own_bonds_Å": {"Ta1–Cl2": 2.31}, "bader_charge_e": -0.59, "bader_charges_e": {"Ta1": 1.4, "Cl2": -0.6, "N3": -1.39}, "work_function_eV": {"clean": 4.28, "with_it": 4.83}, "d_band_centre_of_the_bonded_atoms_when_clean_eV": 0.92, "largest_move_of_a_slab_atom_Å": 0.22, "wavenumbers_cm-1": "30 47 62 109 159 161 372 418 628", "structure_Å": "Ta1 0.00 0.00 1.00; Cl2 0.36 0.30 3.26; N3 -3.07 1.16 0.39; Ta(s) -1.86 0.37 -1.22; Ta(s) 0.16 3.04 -0.88; Ta(s) 0.27 -2.30 -0.86; N(s) 0.21 0.98 -0.77; Ta(s) 2.44 0.30 -0.49; N(s) -1.28 -1.26 0.17; Ta(s) -5.04 0.38 -0.73; Ta(s) -3.08 2.91 -0.47"}}, "doubts": ["Some of these results are doubtful; see the notes after them."], "notes_on_the_results": {"doubts": ["On a rigid slab the saddle has no imaginary mode, so its lowest one is left out of the rates."]}, "run_times": ["a search for a fragment's poses with the learned potential PET-MAD (99 atoms): 503 s on 16 vCPUs (AMD EPYC).", "a search for a step's saddles with the learned potential PET-MAD (99 atoms): 692 s on 16 vCPUs (AMD EPYC).", "rev-vdW-DF2 search for a saddle and its ends in our DFT code, with the learned potential PET-MAD choosing the steps, 2 runs (99 atoms): 1,138 to 1,153 s each on 16 vCPUs (AMD EPYC, Intel Xeon).", "rev-vdW-DF2 relaxation of a slab in our DFT code (96 atoms): 72 s on 16 vCPUs (AMD EPYC).", "rev-vdW-DF2 single point on a slab in our DFT code, with a search for lower electronic states, 3 runs (96 to 99 atoms): 51 to 1,962 s each on 16 vCPUs (Intel Xeon).", "r²SCAN+rVV10 single point on a slab in our DFT code, with a search for lower electronic states, 2 runs (96 to 99 atoms): 327 to 514 s each on 16 vCPUs (AMD EPYC, Intel Xeon).", "optB88-vdW single point on a slab in our DFT code, with a search for lower electronic states, 2 runs (96 to 99 atoms): 78 to 204 s each on 16 vCPUs (AMD EPYC, Intel Xeon).", "RPBE single point on a slab in our DFT code, with a search for lower electronic states, 2 runs (96 to 99 atoms): 153 to 194 s each on 16 vCPUs (Intel Xeon).", "searches for saddles and their ends with a learned potential, and not DFT (99 atoms): 18 s on one shared H100.", "rev-vdW-DF2 force constants of an adsorbate by finite differences in our DFT code (99 atoms): 565 s on 16 vCPUs (AMD EPYC)."]}